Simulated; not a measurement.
{"series": "Core levels of the products of the adsorption of compounds of Al on amorphous SiO₂ with 4.1 F per nm²", "what_changes": "the ligands", "about": "These values are gathered from the members' own records, and the series may have further members that aren't given here. A pair of members is compared in the methods that have both. The methods disagree on it if two put it in opposite orders, each by more than any stated margin, and it's otherwise too close to tell if one is within that margin. Signs are counted likewise. A percentage is null where the mean size is within the margin. Agreement between methods doesn't show that they're right.", "quantities": [{"quantity": "Al 2p3/2 binding energy from the clean face's vacuum level, in eV", "methods_and_checks": ["Plane-wave PAW DFT in VASP 6.6.1, as the difference of total energies with and without a core hole, corrected on a surface for the hole's periodic images. Each functional takes the same structure, which r²SCAN+rVV10 in our DFT code relaxed, mostly from a learned potential's proposal. Each element's binding energies are tied to one measured line, so the functionals' agreement on their size shows little, and it's their changes between members that test them. The runs have a frozen core, and on our test molecules r²SCAN's 2p shifts of Al, Si, P and S were on average 6 to 7% larger than all-electron PySCF's, by up to 0.6 eV, and some metals' were off by as large a share or more. A small shift whose initial- and final-state parts nearly cancel can be off by a larger one. A member with unlike atoms of an element gives the sort that its note names. Unless the quantity names an element, that atom can be of another element from one member to the next, as the one that binds comes first. Outside metals each face has its own zero, its vacuum level, so a change of binding energy between faces includes that of their potentials, and spectra wouldn't show it as it stands. Members can differ in their site and coverage, and their own records have the known errors."], "members": [{"member": "AlMe2Cl", "note": "2p3/2 of Al in CH3AlCl, bonded to C and Cl, and to 2 O of the surface; its sort is unchecked against measurements", "r²SCAN": 80.41, "HSE06": 80.4, "PBEsol": 80.22}, {"member": "AlMe3", "note": "2p3/2 of Al in C2H6Al, bonded to 2 C, and to O and F of the surface; its sort is unchecked against measurements", "r²SCAN": 79.87, "HSE06": 79.85, "PBEsol": 79.74}], "agreement": {"margin": 0.1, "all methods": {"on_each_member's_sign": {"agree": 2, "disagree": 0}, "on_each_pair's_order": {"agree": 1, "disagree": 0}}, "HSE06 against r²SCAN": {"on_each_member's_sign": {"agree": 2, "disagree": 0}, "on_each_pair's_order": {"agree": 1, "disagree": 0}, "mean_difference": -0.015, "mean_absolute_difference_as_percent_of_the_mean_size": 0.0, "mean_absolute_difference_in_changes_between_members_as_percent_of_their_mean_size": 1.9}, "PBEsol against r²SCAN": {"on_each_member's_sign": {"agree": 2, "disagree": 0}, "on_each_pair's_order": {"agree": 1, "disagree": 0}, "mean_difference": -0.16, "mean_absolute_difference_as_percent_of_the_mean_size": 0.2, "mean_absolute_difference_in_changes_between_members_as_percent_of_their_mean_size": 11.1}}}, {"quantity": "shift of the named atom's line from the free molecule's, in eV", "methods_and_checks": ["Plane-wave PAW DFT in VASP 6.6.1, as the difference of total energies with and without a core hole, corrected on a surface for the hole's periodic images. Each functional takes the same structure, which r²SCAN+rVV10 in our DFT code relaxed, mostly from a learned potential's proposal. Each element's binding energies are tied to one measured line, so the functionals' agreement on their size shows little, and it's their changes between members that test them. The runs have a frozen core, and on our test molecules r²SCAN's 2p shifts of Al, Si, P and S were on average 6 to 7% larger than all-electron PySCF's, by up to 0.6 eV, and some metals' were off by as large a share or more. A small shift whose initial- and final-state parts nearly cancel can be off by a larger one. A member with unlike atoms of an element gives the sort that its note names. Unless the quantity names an element, that atom can be of another element from one member to the next, as the one that binds comes first. Outside metals each face has its own zero, its vacuum level, so a change of binding energy between faces includes that of their potentials, and spectra wouldn't show it as it stands. Members can differ in their site and coverage, and their own records have the known errors."], "members": [{"member": "AlMe2Cl", "note": "2p3/2 of Al in CH3AlCl, bonded to C and Cl, and to 2 O of the surface; counted from free AlMe2Cl's Al bonded to 2 C and Cl; its sort is unchecked against measurements", "r²SCAN": -0.04, "HSE06": -0.03, "PBEsol": -0.15}, {"member": "AlMe3", "note": "2p3/2 of Al in C2H6Al, bonded to 2 C, and to O and F of the surface; counted from free AlMe3's Al bonded to 3 C; its sort is unchecked against measurements", "r²SCAN": 0.53, "HSE06": 0.55, "PBEsol": 0.42}], "agreement": {"margin": 0.1, "all methods": {"on_each_member's_sign": {"agree": 1, "disagree": 0, "too_close_to_tell": 1}, "on_each_pair's_order": {"agree": 1, "disagree": 0}}, "HSE06 against r²SCAN": {"on_each_member's_sign": {"agree": 1, "disagree": 0, "too_close_to_tell": 1}, "on_each_pair's_order": {"agree": 1, "disagree": 0}, "mean_difference": 0.015, "mean_absolute_difference_as_percent_of_the_mean_size": 5.3, "mean_absolute_difference_in_changes_between_members_as_percent_of_their_mean_size": 1.8}, "PBEsol against r²SCAN": {"on_each_member's_sign": {"agree": 1, "disagree": 0, "too_close_to_tell": 1}, "on_each_pair's_order": {"agree": 1, "disagree": 0}, "mean_difference": -0.11, "mean_absolute_difference_as_percent_of_the_mean_size": 38.6, "mean_absolute_difference_in_changes_between_members_as_percent_of_their_mean_size": 0.0}}}, {"quantity": "C 1s binding energy from the clean face's vacuum level, in eV", "methods_and_checks": ["Plane-wave PAW DFT in VASP 6.6.1, as the difference of total energies with and without a core hole, corrected on a surface for the hole's periodic images. Each functional takes the same structure, which r²SCAN+rVV10 in our DFT code relaxed, mostly from a learned potential's proposal. Each element's binding energies are tied to one measured line, so the functionals' agreement on their size shows little, and it's their changes between members that test them. The runs have a frozen core, and on our test molecules r²SCAN's 2p shifts of Al, Si, P and S were on average 6 to 7% larger than all-electron PySCF's, by up to 0.6 eV, and some metals' were off by as large a share or more. A small shift whose initial- and final-state parts nearly cancel can be off by a larger one. A member with unlike atoms of an element gives the sort that its note names. Unless the quantity names an element, that atom can be of another element from one member to the next, as the one that binds comes first. Outside metals each face has its own zero, its vacuum level, so a change of binding energy between faces includes that of their potentials, and spectra wouldn't show it as it stands. Members can differ in their site and coverage, and their own records have the known errors."], "members": [{"member": "AlMe2Cl", "note": "1s of C in CH3, bonded to 3 H, and to Si of the surface; its sort is unchecked against measurements", "r²SCAN": 290.53, "HSE06": 290.59, "PBEsol": 290.55}, {"member": "AlMe3", "note": "1s of C in CH3, bonded to 3 H, and to Si of the surface; its sort is unchecked against measurements", "r²SCAN": 290.48, "HSE06": 290.54, "PBEsol": 290.5}], "agreement": {"margin": 0.1, "all methods": {"on_each_member's_sign": {"agree": 2, "disagree": 0}, "on_each_pair's_order": {"agree": 0, "disagree": 0, "too_close_to_tell": 1}}, "HSE06 against r²SCAN": {"on_each_member's_sign": {"agree": 2, "disagree": 0}, "on_each_pair's_order": {"agree": 0, "disagree": 0, "too_close_to_tell": 1}, "mean_difference": 0.06, "mean_absolute_difference_as_percent_of_the_mean_size": 0.0, "mean_absolute_difference_in_changes_between_members_as_percent_of_their_mean_size": null}, "PBEsol against r²SCAN": {"on_each_member's_sign": {"agree": 2, "disagree": 0}, "on_each_pair's_order": {"agree": 0, "disagree": 0, "too_close_to_tell": 1}, "mean_difference": 0.02, "mean_absolute_difference_as_percent_of_the_mean_size": 0.0, "mean_absolute_difference_in_changes_between_members_as_percent_of_their_mean_size": null}}}, {"quantity": "shift from the substrate's own line, of a surface atom that the species has changed, in eV", "methods_and_checks": ["Plane-wave PAW DFT in VASP 6.6.1, as the difference of total energies with and without a core hole, corrected on a surface for the hole's periodic images. Each functional takes the same structure, which r²SCAN+rVV10 in our DFT code relaxed, mostly from a learned potential's proposal. Each element's binding energies are tied to one measured line, so the functionals' agreement on their size shows little, and it's their changes between members that test them. The runs have a frozen core, and on our test molecules r²SCAN's 2p shifts of Al, Si, P and S were on average 6 to 7% larger than all-electron PySCF's, by up to 0.6 eV, and some metals' were off by as large a share or more. A small shift whose initial- and final-state parts nearly cancel can be off by a larger one. A member with unlike atoms of an element gives the sort that its note names. Unless the quantity names an element, that atom can be of another element from one member to the next, as the one that binds comes first. Outside metals each face has its own zero, its vacuum level, so a change of binding energy between faces includes that of their potentials, and spectra wouldn't show it as it stands. Members can differ in their site and coverage, and their own records have the known errors."], "members": [{"member": "AlMe2Cl", "note": "1s of surface O bonded to Si, and to Al of the species; its sort is unchecked against measurements", "r²SCAN": -1.43, "HSE06": -1.45, "PBEsol": -1.4}, {"member": "AlMe3", "note": "2p3/2 of surface Si bonded to F and 2 O, and to C of the species; its sort is unchecked against measurements", "r²SCAN": -0.64, "HSE06": -0.64, "PBEsol": -0.6}], "agreement": {"margin": 0.1, "all methods": {"on_each_member's_sign": {"agree": 2, "disagree": 0}, "on_each_pair's_order": {"agree": 1, "disagree": 0}}, "HSE06 against r²SCAN": {"on_each_member's_sign": {"agree": 2, "disagree": 0}, "on_each_pair's_order": {"agree": 1, "disagree": 0}, "mean_difference": -0.01, "mean_absolute_difference_as_percent_of_the_mean_size": 1.0, "mean_absolute_difference_in_changes_between_members_as_percent_of_their_mean_size": 2.5}, "PBEsol against r²SCAN": {"on_each_member's_sign": {"agree": 2, "disagree": 0}, "on_each_pair's_order": {"agree": 1, "disagree": 0}, "mean_difference": 0.035, "mean_absolute_difference_as_percent_of_the_mean_size": 3.4, "mean_absolute_difference_in_changes_between_members_as_percent_of_their_mean_size": 1.3}}}]}